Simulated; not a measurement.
{"formula": "RbLaCdO3", "space_group": "P2_1/m", "property": "refractive index and optical absorption", "method": {"name": "r²SCAN by independent particles, moved to HSE06's gap, without excitons, local fields, phonons or spin–orbit coupling", "program": "dft", "known_error": "In our tests on 54 crystals with direct gaps over 1.2 eV, it missed the refractive index measured below the gap by 3% on average, while Abbe numbers were about a quarter too high, and absorption near the edge was often only half the measured."}, "notes": ["r²SCAN misplaces the f levels of La, so the transitions from or to them are unreliable.", "The onsets share the error of HSE06's gap. In our tests on 31 oxides and halides of Zn, Cd, Ga, In, Ge, Sn or Sb, HSE06's gap was nearly always narrower than the measured one, by 0.55 eV on average.", "The remaining notes are on the crystal's structure and ground state.", "The gap in r²SCAN is typically 20 to 30% too narrow, by our tests."], "values": {"refractive_index_at_long_wavelengths": 1.87, "electronic_permittivity": 3.51, "refractive_index_at_589_nm": 1.92, "refractive_index_at_589_nm_by_polarisation": {"at 35° from a": 1.83, "along b": 1.92, "at 48° from c": 2.01}, "birefringence_at_long_wavelengths": 0.159, "birefringence_at_589_nm": 0.179, "abbe_number": 25, "onset_of_direct_absorption_at_1_per_μm_eV": 3.85, "onset_above_band_gap_eV": 0.24, "onset_of_direct_absorption_at_10_per_μm_eV": 4.39, "direct_absorption_at_589_nm_per_μm": 0, "efficiency_of_an_ideal_solar_cell_0.5_μm_thick_by_direct_absorption_percent": 0.2}, "structure": {"cell": {"a": 6.808, "b": 3.798, "c": 9.468, "beta": 103.21}, "sites": [["Rb", "2e", 0.1327, 0.25, 0.1846], ["La", "2e", 0.3781, 0.25, 0.8373], ["Cd", "2e", 0.8104, 0.25, 0.4585], ["O", "2e", 0.0492, 0.25, 0.6451], ["O", "2e", 0.5439, 0.25, 0.299], ["O", "2e", 0.6903, 0.25, 0.0131]], "relaxed_in": "r²SCAN", "starting_structure": "a calculated one from the Alexandria database"}, "ground_state": {"method": "r²SCAN", "program": "dft", "energy_above_hull_meV_per_atom": 88, "magnetic_order": "none"}, "notes_on_the_results": {"notes": ["Every transition is moved up by 0.94 eV, which makes the least direct gap 3.71 eV, as in HSE06. The band gap in HSE06 is 3.61 eV, and without phonons nothing is absorbed between the two.", "The transition across r²SCAN's least direct gap, at Γ, is weak: its Kane energy 2|p|²/m is 0.21 eV, as a mean over polarisations. That is summed over the 2 transitions within about 0.03 eV of the lowest. The first transition at that point whose mean Kane energy is 1 eV or more lies 0.52 eV higher.", "Some polarisation reaches 1 per μm at 3.74 eV, and at 4.15 eV all of them do, a spread of 0.41 eV. The first polarisation lies at 15° from c and the last nearly perpendicular to the bc plane, 83° apart.", "Up to 11 eV, the mean ε₂, smoothed by 0.1 eV, has peaks of 4.3 at 7.7 eV and 3.0 at 10.0 eV."]}, "run_times": {"this_property": ["HSE06 single point with band energies (12 atoms, 50 k-points, bands at 9 k-points): 30 s on 16 vCPUs (Intel Xeon).", "r²SCAN single point with independent-particle optics (12 atoms, 72 k-points, 129 bands, k·p interpolation between the k-points): 57 s on 4 vCPUs (Intel Xeon).", "r²SCAN single point with independent-particle optics (12 atoms, 72 k-points, 1 k-point for the optics, 47 empty bands): 22 s on 4 vCPUs (Intel Xeon).", "Together these used 13 vCPU-minutes."]}}